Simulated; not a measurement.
{"formula": "P4N4F8", "space_group": "P2_1/c", "property": "band gap", "method": {"name": "HSE06, without phonons or spin–orbit coupling, but for the values that name the coupling", "program": "dft", "known_error": "In our tests on crystals of molecules or rare-gas atoms, HSE06's gap was 2 to 4.6 eV narrower than our G₀W₀'s and 3.8 narrower than one measured band gap, though 0.3 above one edge of absorption."}, "notes": ["Coordinates of k are in the reciprocal axes of the conventional cell."], "caution": "The crystal's structure or ground state is in some doubt; see the notes after the results.", "values": {"band_gap_eV": 7.11, "gap_type": "indirect", "valence_top_at": "zone-boundary point k = (0.5, 0, 0)", "conduction_bottom_at": "Γ", "least_direct_gap_eV": 7.37, "least_direct_gap_at": "Γ", "band_gap_with_spin_orbit_eV": 7.11}, "structure": {"cell": {"a": 4.676, "b": 13.396, "c": 7.215, "beta": 108.86}, "sites": [["P", "4e", 0.0609, 0.1206, 0.189], ["P", "4e", 0.3528, 0.5713, 0.7108], ["N", "4e", 0.2155, 0.6102, 0.4987], ["N", "4e", 0.2817, 0.0333, 0.2769], ["F", "4e", 0.0589, 0.6585, 0.1493], ["F", "4e", 0.3094, 0.6498, 0.855], ["F", "4e", 0.2507, 0.2119, 0.1707], ["F", "4e", 0.3009, 0.0781, 0.7392]], "relaxed_in": "r²SCAN+rVV10", "starting_structure": "a calculated one from the Materials Project"}, "ground_state": {"method": "r²SCAN+rVV10", "program": "dft", "energy_above_hull_meV_per_atom": 0, "band_gap_eV": 6.01, "magnetic_order": "none"}, "notes_on_the_results": {"notes": ["Spin–orbit coupling doesn't change the gap in r²SCAN on this structure, and so is taken not to change HSE06's.", "The remaining notes are on the crystal's structure and ground state.", "The crystal's relaxation moved far from the starting structure."]}, "run_times": {"this_property": ["HSE06 single point with band energies (32 atoms, 12 k-points, bands at 4 k-points): 30 s on 16 vCPUs (Intel Xeon).", "r²SCAN single point (32 atoms, 24 k-points): 23 s on 4 vCPUs (Intel Xeon).", "r²SCAN single point (32 atoms, 96 k-points): 20 s on 16 vCPUs (Intel Xeon).", "r²SCAN single point with band energies, 3 runs (32 atoms, 24 k-points): from 12 s (bands at 21 k-points) to 21 s (bands at 85 k-points) on 16 vCPUs (Intel Xeon), summing to 46 s.", "r²SCAN+SOC single point with band energies (32 atoms, 24 k-points, with a search for the band edges over many further k-points): 29 s on 16 vCPUs (Intel Xeon).", "Together these used 35 vCPU-minutes.", "Of these, the runs added for a study of the band edges with spin–orbit coupling (methods run: r²SCAN, r²SCAN+SOC) used 27 vCPU-minutes.", "A calculation may also rest on runs that weren't added for it."]}}